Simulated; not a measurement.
{"formula": "Sr6RhRu2O12", "space_group": "C2/m", "property": "band gap", "method": {"name": "HSE06, without phonons or spin–orbit coupling", "program": "dft", "known_error": "In our one test on a magnet of a 4d or 5d metal HSE06's gap was about 2 eV wider than the measured one, and in 44 magnetic insulators of 3d metals it missed by 0.7 eV on average."}, "notes": ["The remaining notes are on the crystal's structure and ground state.", "Without a U, r²SCAN can turn an insulating oxide or halide with moments into a metal.", "r²SCAN can give a metal moments that are too large, or that the real one lacks, and can choose the wrong order."], "caution": "Some of these results are doubtful; see the notes after them.", "values": {"band_gap_eV": 0.77, "gap_type": null, "least_direct_gap_eV": null}, "structure": {"cell": {"a": 16.519, "b": 5.503, "c": 6.906, "beta": 113.48}, "sites": [["Sr", "4i", 0.1151, 0, 0.7073], ["Sr", "4i", 0.2125, 0, 0.2932], ["Sr", "4i", 0.4518, 0, 0.7104], ["Rh", "2a", 0, 0, 0], ["Ru", "4i", 0.3326, 0, 1.0002], ["O", "4e", 0.25, 0.25, 0], ["O", "4i", 0.0541, 0, 0.3272], ["O", "4i", 0.2789, 0, 0.6783], ["O", "4i", 0.3869, 0, 0.3215], ["O", "8j", 0.0857, 0.2531, 0.0029]], "relaxed_in": "r²SCAN", "starting_structure": "a guess, made by putting other elements into another crystal's structure, and relaxing or resizing it with learned potentials"}, "ground_state": {"method": "r²SCAN", "program": "dft", "energy_above_hull_meV_per_atom": 0, "band_gap_eV": 0.0, "magnetic_order": "antiferromagnetic"}, "notes_on_the_results": {"notes": ["Whether the gap is direct is left open, since the calculated cell, of 42 atoms, is nearly 6 copies of a smaller one, whose bands it folds together.", "HSE06 can hold up moments and open a false gap in a compound of a 4d or 5d metal that is really a metal, as many ruthenates and molybdates are.", "The structure was relaxed as a metal's, since r²SCAN leaves it no gap.", "The remaining notes are on the crystal's structure and ground state.", "In its magnetic order, a distortion strains the crystal by up to 0.8% and shifts atoms by up to 0.04 Å, which is averaged out in the structure that is given.", "The ground state leaves out spin–orbit coupling, which is strong on Ru, and can change or remove the moments, and with them the order and any gap."]}, "run_times": {"this_property": ["HSE06 single point with band energies, 2 runs (42 atoms, 3×3×3 k-mesh, spin-polarised): 2.9 min (bands at 7 k-points) and 3.2 min (bands at 14 k-points) on 32 vCPUs (AMD EPYC).", "PBEsol+U single point, 6 runs (42 atoms, 8 k-points, spin-polarised): 26 to 33 s each on 4 vCPUs (AMD EPYC), summing to 2.8 min.", "PBEsol+U search for the lowest filling of the orbitals (42 atoms, 8 k-points, spin-polarised, light settings): 1.9 min on 16 vCPUs (AMD EPYC).", "HSE06 single point with band energies (42 atoms, 3×3×3 k-mesh, bands at 14 k-points, spin-polarised): 36 min on 32 vCPUs (AMD EPYC).", "Together these used 23 vCPU-hours."]}}